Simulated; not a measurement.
{"material": "amorphous Sb₃₄Ge₁₈Se₂₅Te₂₃", "family": "selector and phase-change alloys", "design": {"base": "Sb", "second": "Te", "second_percent": 23, "third": "Ge", "third_percent": 18, "fourth": "Se", "fourth_percent": 25}, "nominal_atomic_percent": {"Ge": 18.0, "Sb": 34.0, "Se": 25.0, "Te": 23.0}, "method": "One cell of this glass, which learned potentials quenched from the melt and DFT then relaxed. One cell's values scatter about the glass's. The melts were cooled under a load, which was chosen to bring six trial glasses near their measured densities. So fast a quench leaves more disorder than a real glass has, and the composition may really crystallise or unmix. VASP then calculated the cells in r²SCAN+rVV10 at one k-point, without spin. A cell counts as relaxed if no force is over 0.15 eV/Å. A learned potential proposes how the ions follow a strain or a field, and directions in which it slides are pinned. That can leave one cell's modulus a fifth too high. The moduli are Voigt's averages, an upper bound. Neighbours are counted within 0.4 Å of the sum of their covalent radii but not across four-membered rings, and their means are over the atoms. The mean bond length averages each kind of bond's median. The formation energy is from the elements' crystals and molecules, whose runs had their own cutoff and k-meshes, with no correction. The electrons' responses are plain r²SCAN's. The spectrum is of independent electrons on a finer mesh, with the empty bands raised by HSE06's shift. Tauc's line is fitted where α is 100,000 to 400,000 per cm. The index is at 1550 nm, from that spectrum alone. The index leaves out the defects' absorption, below the Tauc gap or under 0.25 eV in r²SCAN. A nearly gapless cell's index can be a fifth from the others'.", "check_against_measurements": {"summary": "Against measurements on chalcogenide films and glasses, this method's mean error, and its root-mean-square error in a change, were: density 3% low and 4% (32 cases, and 1 with no value); Young's modulus 14% low and 20% (32 cases); index 7% high and 11% (18 cases); dielectric constant κ 4% high and 24% (8 cases, and 2 with no value); Tauc gap 22% low and 29% (27 cases). Over amorphous materials of all sorts, they were 1% high and 2% for 50 bond lengths, and 1% high and 13% for 53 coordination numbers. Between like materials the Tauc gap did no better than predicting no change. There were too few cases to judge dielectric constant κ. No formation energy or thermal conductivity was compared.", "properties": {"density": {"bar": "met", "least_change_taken_as_resolved": "10%"}, "Young's modulus": {"bar": "missed, with an error in a change of 20%, against a bar of 13% and 44% for predicting no change", "least_change_taken_as_resolved": "22%"}, "refractive index": {"bar": "missed, with an error in a change of 11%, against a bar of 3.5% and 22% for predicting no change", "least_change_taken_as_resolved": "13%"}, "mean bond length": {"bar": "missed, with an error in a change of 2.7% among films, against a bar of 2% and 22% for predicting no change", "least_change_taken_as_resolved": "4%"}, "mean coordination number": {"bar": "missed, with an error in a change of 13% (15% among films), against a bar of 10% and 69% for predicting no change", "least_change_taken_as_resolved": "17%"}}, "failed": {"Tauc gap, between like materials": "an error in a change of 29%, against a bar of 9% and 24% for predicting no change"}}, "atoms_in_the_cell": {"Ge": 18, "Sb": 34, "Se": 25, "Te": 23}, "density_g_per_cm3": 5.537, "youngs_modulus_gpa": 25.549, "mean_coordination": 2.94, "mean_bond_length_angstrom": 2.731, "formation_energy_ev_per_atom": -0.038, "static_dielectric_constant": 33.29, "refractive_index": 4.751, "tauc_gap_ev": 0.467, "bulk_modulus_gpa": 19.365, "shear_modulus_gpa": 9.979, "electronic_dielectric_constant": 18.112, "hse06_gap_between_levels_at_gamma_ev": 0.679, "failures": [], "structure_from_the_learned_potential": {"cubic_cell_side_angstrom": 14.399, "positions_angstrom": {"Ge": [[12.206, 2.602, 10.604], [11.018, 0.833, 1.982], [0.222, 13.35, 12.347], [13.788, 9.936, 14.396], [4.012, 5.611, 8.658], [7.736, 4.76, 7.592], [3.964, 5.041, 13.623], [12.335, 13.604, 0.627], [1.774, 10.341, 5.545], [6.188, 0.95, 5.847], [0.061, 1.895, 9.962], [12.651, 7.951, 13.258], [1.178, 9.833, 1.745], [7.964, 3.86, 4.25], [4.496, 12.197, 10.689], [10.113, 5.545, 11.017], [7.041, 10.467, 3.623], [4.658, 4.078, 2.976]], "Sb": [[11.893, 1.937, 4.234], [11.696, 2.83, 7.962], [12.362, 10.875, 10.4], [13.049, 8.149, 9.715], [4.107, 10.156, 12.516], [8.608, 14.389, 2.76], [8.741, 7.301, 4.861], [7.918, 4.615, 0.501], [14.393, 13.699, 9.338], [3.705, 1.496, 10.584], [14.224, 5.374, 1.618], [3.283, 0.24, 4.501], [12.947, 10.931, 4.032], [3.397, 12.131, 0.091], [3.916, 8.586, 5.174], [4.462, 2.328, 13.368], [10.106, 7.805, 9.604], [8.192, 11.73, 12.028], [9.655, 9.254, 1.634], [7.937, 11.92, 7.492], [1.259, 4.181, 3.791], [14.271, 2.731, 0.491], [12.005, 13.668, 5.292], [12.482, 8.593, 6.903], [5.698, 13.857, 0.195], [2.983, 14.195, 7.385], [2.21, 6.21, 10.544], [10.362, 1.259, 12.047], [11.725, 14.342, 8.173], [3.537, 8.594, 1.329], [0.172, 2.934, 7.505], [0.142, 1.604, 3.165], [6.688, 4.883, 11.044], [0.773, 6.899, 6.928]], "Se": [[7.39, 8.179, 2.497], [12.117, 11.26, 1.252], [0.238, 10.868, 12.338], [12.23, 4.694, 11.796], [4.518, 10.428, 3.263], [10.477, 9.306, 4.121], [3.118, 6.987, 3.329], [5.725, 13.662, 4.219], [11.417, 13.377, 12.837], [6.796, 2.783, 2.481], [1.653, 2.8, 11.488], [5.527, 5.763, 0.916], [3.142, 5.756, 6.435], [9.65, 12.73, 4.434], [6.511, 5.44, 5.263], [0.269, 13.832, 0.36], [4.377, 2.491, 5.366], [4.563, 6.68, 11.991], [14.043, 10.74, 6.686], [8.426, 6.281, 12.663], [2.725, 13.612, 12.421], [0.235, 0.04, 6.664], [0.007, 5.343, 8.854], [8.945, 3.723, 9.985], [6.216, 13.603, 11.988]], "Te": [[7.991, 12.305, 0.903], [14.166, 8.401, 3.384], [1.722, 6.436, 14.2], [5.096, 3.231, 8.779], [10.064, 5.059, 3.443], [11.293, 2.775, 0.274], [6.915, 10.58, 9.755], [3.049, 2.266, 1.567], [8.562, 2.0, 5.978], [13.457, 5.251, 5.203], [5.89, 14.197, 8.142], [6.365, 6.89, 8.869], [10.218, 6.097, 7.225], [1.298, 11.973, 3.401], [10.712, 10.731, 7.857], [6.738, 9.655, 13.343], [7.311, 2.48, 13.153], [3.321, 11.439, 7.397], [2.108, 8.704, 9.299], [6.968, 9.527, 6.228], [9.39, 14.1, 9.721], [10.644, 9.558, 12.24], [11.057, 6.963, 0.762]]}}, "structure_relaxed_by_dft": {"cubic_cell_side_angstrom": 14.59, "positions_angstrom": {"Ge": [[12.408, 2.689, 10.671], [11.146, 0.851, 1.885], [0.145, 13.664, 12.428], [13.91, 10.104, 14.546], [4.132, 5.464, 8.879], [7.926, 4.896, 7.793], [3.673, 4.991, 13.956], [12.441, 13.805, 0.514], [1.647, 10.476, 5.416], [6.362, 0.899, 6.006], [0.094, 1.99, 9.982], [12.94, 8.022, 13.476], [1.085, 10.045, 1.717], [8.065, 3.931, 4.355], [5.038, 12.18, 10.763], [10.252, 5.665, 11.224], [7.044, 10.576, 3.797], [4.687, 4.121, 2.928]], "Sb": [[12.042, 2.014, 4.12], [11.884, 3.041, 8.017], [12.46, 11.053, 10.697], [13.166, 8.33, 9.907], [4.341, 10.445, 12.805], [8.751, 14.502, 2.625], [8.783, 7.399, 4.915], [7.981, 4.718, 0.596], [14.48, 13.987, 9.136], [3.689, 1.265, 11.088], [14.389, 5.536, 1.801], [3.436, 0.193, 4.724], [12.972, 11.11, 3.918], [3.6, 12.525, 0.062], [3.849, 8.757, 5.001], [4.66, 2.256, 13.704], [10.273, 7.941, 9.776], [8.504, 11.786, 12.605], [9.811, 9.291, 1.626], [7.978, 11.83, 7.622], [1.322, 4.154, 3.874], [14.289, 2.954, 0.436], [12.179, 13.949, 5.276], [12.605, 8.776, 7.075], [5.873, 14.292, 0.044], [3.089, 14.214, 7.572], [2.407, 6.155, 10.82], [10.477, 1.309, 12.04], [11.852, 0.167, 8.102], [3.272, 8.588, 1.141], [0.162, 3.2, 7.533], [0.077, 1.688, 3.03], [6.779, 4.922, 11.328], [1.056, 7.08, 7.225]], "Se": [[7.508, 8.314, 2.62], [12.176, 11.437, 1.159], [0.057, 11.11, 12.448], [12.404, 4.773, 11.929], [4.561, 10.51, 3.233], [10.558, 9.5, 4.119], [2.986, 7.049, 3.249], [5.832, 13.801, 4.374], [11.512, 13.607, 12.899], [6.921, 2.865, 2.551], [1.587, 2.625, 11.737], [5.473, 5.699, 0.946], [3.172, 5.619, 6.678], [9.776, 13.066, 4.539], [6.65, 5.573, 5.365], [0.186, 14.098, 0.259], [4.573, 2.441, 5.54], [4.609, 6.627, 12.325], [14.135, 10.929, 6.604], [8.587, 6.412, 12.86], [2.662, 13.515, 12.402], [0.341, 0.17, 6.616], [0.016, 5.48, 8.998], [9.093, 3.879, 10.115], [6.512, 13.846, 12.122]], "Te": [[8.199, 12.2, 1.022], [14.218, 8.596, 3.375], [1.254, 6.936, 14.272], [5.219, 3.095, 9.183], [10.182, 5.131, 3.566], [11.38, 2.833, 0.163], [7.233, 10.601, 10.074], [3.127, 2.207, 1.637], [8.685, 2.059, 6.083], [13.78, 5.401, 5.221], [5.99, 14.241, 8.273], [6.411, 6.887, 9.099], [10.355, 6.283, 7.384], [1.205, 12.2, 3.341], [10.873, 10.973, 7.841], [6.902, 9.606, 13.527], [7.616, 2.613, 13.414], [3.287, 11.448, 7.288], [2.357, 8.629, 9.517], [6.871, 9.458, 6.332], [9.613, 14.272, 9.669], [10.756, 9.684, 12.518], [11.406, 6.976, 0.808]]}}, "run_times": ["melt and quench on a learned NEP in LAMMPS, and an anneal on PET-MAD-S 1.6, 6 runs (100 atoms): 1,168 to 1,595 s each on 4 vCPUs (AMD EPYC).", "r²SCAN+rVV10 relaxation in VASP, 6 runs (100 atoms): 509 to 1,311 s each on 16 vCPUs (AMD EPYC).", "r²SCAN response to a field in VASP, 4 runs (100 atoms): 1,933 to 7,888 s each on 16 vCPUs (AMD EPYC, Intel Xeon).", "r²SCAN+rVV10 force constants in VASP, 2 runs (100 atoms): 671 to 776 s each on 16 vCPUs (AMD EPYC).", "r²SCAN+rVV10 elastic constants in VASP, 6 runs (100 atoms): 853 to 1,442 s each on 16 vCPUs (AMD EPYC, Intel Xeon).", "HSE06 levels in VASP, 4 runs (100 atoms): 168 to 261 s each on 16 vCPUs (AMD EPYC, Intel Xeon).", "r²SCAN optical spectrum in VASP, 4 runs (100 atoms): 392 to 793 s each on 16 vCPUs (AMD EPYC, Intel Xeon)."]}